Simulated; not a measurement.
{"formula": "Mg2HfSnO6", "space_group": "R3", "property": "electronic permittivity and Born charges", "method": {"name": "HSE06 perturbation theory, with the ions held, on the structure from r²SCAN", "program": "dft", "known_error": "In our tests of HSE06 on 19 crystals without moments, the electronic permittivity was typically 2% from the measured one, and at worst 35% too low."}, "notes": ["The indices and the reflectance, at normal incidence, hold well below the gap and above the vibrations, and the polarisability is by Clausius and Mossotti's relation. A single permittivity is a mean over directions, and the single index and the reflectance follow from the mean electronic permittivity. The principal indices are listed lowest first, and the birefringence is their spread.", "Tensors have x along a and y in the plane of a and b, and a Born tensor is that of the atom at its site's listed position, with a row for each direction of the field. An element's sites are numbered in the structure's order.", "The structure's stability wasn't tested in HSE06.", "The values leave out spin–orbit coupling.", "The remaining notes are on the crystal's structure and ground state.", "The gap in r²SCAN is typically 20 to 30% too narrow, by our tests."], "values": {"electronic_permittivity": 3.61, "refractive_index": 1.9, "principal_refractive_indices": [1.886, 1.905, 1.905], "birefringence": 0.019, "reflectance_below_the_gap": 0.096, "electronic_polarisability_Å3_per_formula_unit": 12.5, "electronic_permittivity_tensor": [[3.63, 0, 0], [0, 3.63, 0], [0, 0, 3.56]], "born_charges_e": [{"site": "Mg1", "mean": 2.08, "tensor": [[2.09, -0.16, 0], [0.16, 2.09, 0], [0, 0, 2.06]]}, {"site": "Mg2", "mean": 2.07, "tensor": [[2.13, 0.14, 0], [-0.14, 2.13, 0], [0, 0, 1.95]]}, {"site": "Hf", "mean": 5.06, "tensor": [[5.12, -0.57, 0], [0.57, 5.12, 0], [0, 0, 4.95]]}, {"site": "Sn", "mean": 4.32, "tensor": [[4.27, 0.5, 0], [-0.5, 4.27, 0], [0, 0, 4.42]]}, {"site": "O1", "mean": -2.28, "tensor": [[-2.41, 0.52, -0.54], [0.52, -2.25, 0.56], [-0.56, 0.7, -2.19]]}, {"site": "O2", "mean": -2.23, "tensor": [[-1.89, -0.1, 0.04], [-0.17, -2.51, -0.74], [0.07, -0.7, -2.27]]}]}, "structure": {"cell": {"a": 5.249, "c": 14.147}, "sites": [["Mg", "3a", 0, 0, 0], ["Mg", "3a", 0, 0, 0.4973], ["Hf", "3a", 0, 0, 0.2094], ["Sn", "3a", 0, 0, 0.707], ["O", "9b", 0.0354, 0.6727, 0.2735], ["O", "9b", 0.0352, 0.3607, 0.7728]], "relaxed_in": "r²SCAN", "starting_structure": "a calculated one from the Alexandria database"}, "ground_state": {"method": "r²SCAN", "program": "dft", "energy_above_hull_meV_per_atom": 26, "magnetic_order": "none"}, "run_times": {"this_property": ["HSE06 single point (10 atoms, 25 k-points): 9 s on 16 vCPUs (Intel Xeon).", "HSE06 DFPT permittivity and Born charges with their ground state (10 atoms, 25 k-points, further k-points of its own for the field's response): 21 s on 16 vCPUs (AMD EPYC).", "Together these used 8.0 vCPU-minutes."]}}